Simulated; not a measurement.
{"formula": "SrFeRhSi2", "space_group": "I-4m2", "property": "electric field gradients and quadrupole couplings", "method": {"name": "r²SCAN", "program": "dft", "known_error": "In our tests on 74 crystals, none a known magnet or with a U, 83 quadrupole couplings lay typically 10% from the measured ones, but small ones can be far off, and in four salts with nearly degenerate d orbitals Fe's Mössbauer splittings were mostly 1.6 to 3 times too large."}, "notes": ["The gradients are for atoms at rest. Vzz is the tensor's principal value of largest size. A coupling is the size of eQVzz/h, for the isotope's tabulated quadrupole moment Q (Stone, IAEA, INDC(NDS)-0833, 2021).", "The remaining notes are on the crystal's structure and ground state.", "r²SCAN puts the magnetic metals Cr, Fe and Co too low in energy beside many of their compounds, so one that has been made can seem unstable, most of all where that element is among its competing phases.", "r²SCAN can give a metal moments that are too large, or that the real one lacks, and can choose the wrong order."], "caution": "Some of these results are doubtful; see the notes after them.", "structure": {"cell": {"a": 4.099, "c": 10.509}, "sites": [["Sr", "2a", 0, 0, 0], ["Fe", "2c", 0, 0.5, 0.25], ["Rh", "2d", 0, 0.5, 0.75], ["Si", "4e", 0, 0, 0.362]], "relaxed_in": "r²SCAN", "starting_structure": "a calculated one, made by putting other elements into a structure from the Materials Project or the Crystallography Open Database and relaxing it with the learned potential PET-OMat"}, "values": {"sites": {"Sr": {"Vzz_1e21_V_per_m2": -4.54, "asymmetry": 0.11, "Vzz_axis": "along c", "isotope": "87Sr", "quadrupole_coupling_size_MHz": 33.5, "highest_NQR_line_MHz": 5.58}, "Fe": {"Vzz_1e21_V_per_m2": 1.75, "asymmetry": 0.12}, "Rh": {"Vzz_1e21_V_per_m2": -1.92, "asymmetry": 0.5}, "Si": {"Vzz_1e21_V_per_m2": 3.6, "asymmetry": 0.46}}}, "ground_state": {"method": "r²SCAN", "program": "dft", "energy_above_hull_meV_per_atom": 70, "magnetic_order": "antiferromagnetic"}, "notes_on_the_results": {"notes": ["At Fe, Rh and Si, a coarser mesh of k-points may change the gradient by up to a quarter, or by 0.04 × 10²¹ V/m² where it is small.", "The gradients are those of the magnetic state, whose order, uneven filling of the orbitals or slight distortion can give a site a gradient or an asymmetry that the structure's symmetry forbids. Where it makes a site's atoms differ, the largest is given. Vzz runs from +3.03 to +3.60 at Si. An NQR line leaves out the hyperfine field of that order, which would split it.", "The remaining notes are on the crystal's structure and ground state.", "In its magnetic order, a distortion strains the crystal by up to 0.6% and shifts atoms by up to 0.02 Å, which is averaged out in the structure that is given."]}, "run_times": {"this_property": ["r²SCAN single point with electric field gradients, 2 runs (10 atoms, spin-polarised): 1.8 min (1,152 k-points) and 3.2 min (2,304 k-points) on 16 vCPUs (AMD EPYC)."]}}